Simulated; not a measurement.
{"formula": "CaSc3Ru2", "space_group": "P4/mmm", "property": "optical response and colour of a metal", "method": {"name": "r²SCAN", "program": "dft", "known_error": "In our tests on 21 metals, its reflectance near 633 nm missed the measured one by 4 percentage points in the median, but by 19 to 28 in copper, TiN and AuAl₂, and in an earlier test by 38 in VN."}, "notes": ["The spectrum is that of independent particles, without local fields or spin–orbit coupling. The free electrons' damping isn't calculated, but taken as 0.1 eV. The transitions between bands are smeared by 0.1 eV, and their lifetimes, which would smooth peaks and dips, are left out.", "A reflectance is a flat surface's at normal incidence, and the colour is that of its mirror reflection in daylight. They and ε are means over polarisations. The film is free-standing and has that mean ε, and the sunlight is AM1.5G. The sphere is far smaller than the wavelength, and a value for a range is a mean over photon energy. The dip is the lowest clear local minimum from 390 to 750 nm, and its place is only rough.", "The lowest plasmon is taken as the first energy at which ε₁ rises through zero with an ε₂ under 2, or under 5 if that zero is sharp. The strongest peak of energy loss can lie far higher. Over 8 eV ε₁ often grazes zero, so the plasmon can be many eV wide, and another zero could have counted. Its energy hasn't been tested against measurement."], "structure": {"cell": {"a": 3.263, "c": 11.961}, "sites": [["Ca", "1a", 0, 0, 0], ["Sc", "1d", 0.5, 0.5, 0.5], ["Sc", "2h", 0.5, 0.5, 0.2445], ["Ru", "2g", 0, 0, 0.3623]], "relaxed_in": "r²SCAN", "starting_structure": "a guess, made by putting other elements into another crystal's structure, and relaxing or resizing it with learned potentials"}, "values": {"unscreened_plasma_energy_of_free_electrons_eV": 3.74, "least_unscreened_plasma_energy_over_polarisations_eV": 3.37, "polarisation_of_plasmon_and_onset": "along c", "lowest_plasmon_eV": 11.46, "interband_onset_eV": null, "reflectance_percent": {"450 nm": 39, "550 nm": 47, "633 nm": 51, "650 nm": 53}, "permittivity_at_633_nm": {"ε1": -1.4, "ε2": 15}, "dip_in_reflectance": {"wavelength_nm": 430, "reflectance_percent": 36}, "interband_ε2": {"0.5 eV": 50, "0.75 eV": 31, "1 eV": 23, "1.25 eV": 25, "1.5 eV": 20, "2 eV": 14, "3 eV": 9.8, "5 eV": 8.7}, "plasmonic_quality_−ε1/ε2_at_633_nm": 0.09, "colour_CIELAB": {"L*": 74, "a*": -1, "b*": 9, "C*": 9}, "sunlight_absorbed_by_an_opaque_piece_percent": 46, "daylight_through_a_10_nm_film_percent": 33, "width_of_hyperbolic_range_eV": 0.0, "absorption_of_a_small_sphere_in_water_um2_per_um3": {"400 to 700 nm": 20, "700 to 1350 nm": 6.2}, "mean_interband_ε2_from_800_to_2500_nm": 28}, "ground_state": {"method": "r²SCAN", "program": "dft", "energy_above_hull_meV_per_atom": 62, "magnetic_order": "none"}, "notes_on_the_results": {"notes": ["The free electrons' plasma energy is 3.74 eV (3.4 across c and 4.4 along c). The plasmon is given for light polarised along c, where the crystal conducts best. That polarisation's ε₁ first rises through zero at 2.59 eV, but with an ε₂ of 6.2 that is too damped to count as a plasmon. The lowest zero that is sharp, or has little loss, is the plasmon at 11.46 eV.", "Up to 8 eV, the mean ε₂ of the transitions between bands has a local peak of 18 at 3.8 eV. For light polarised along c, the ε₂ of the transitions between bands is already over 1 at 0.3 eV, the lowest energy that is looked at, so no onset is given. A clear window, in which it stays under 1 just above the plasmon, is looked for only where the plasmon lies under 5 eV.", "Between 0.5 and 5 eV, a small sphere of it in water absorbs with its most prominent peak at 2.76 eV, where its cross-section for each volume is 24 μm² per μm³ and ε is 2.5 + 5.9i for the polarisation that absorbs most. By 5 eV that cross-section has risen further, to 59. The sphere's plasmon needs ε₁ near −3.5 and a small ε₂.", "From 1.99 eV to 2.58 eV, ε₁ is negative for one polarisation and positive for another, and that is the widest of several such stretches. But to count as hyperbolic it has to be larger in size than ε₂ in both, and no such range is 0.05 eV wide. Within that stretch it comes nearest at 2.24 eV, where ε is 1.5 + 15i across c and −2.5 + 9.4i along c."]}, "run_times": {"this_property": ["r²SCAN single point with independent-particle optics (6 atoms, 484 k-points, 242-point k-mesh for the optics, 105 bands, k·p interpolation between the k-points): 61 s on 4 vCPUs (AMD EPYC)."]}}